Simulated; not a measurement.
{"formula": "Ba2Au4Ge3Bi", "space_group": "P-4m2", "property": "Bader charges", "method": {"name": "r²SCAN, with Bader's analysis of the density", "program": "our DFT code", "known_error": "In our tests on over 100 crystals, our DFT code's and VASP's mean charges of an element differed by 0.01 e in the median, and by about 0.3 e at most, in perchlorates, where our DFT code's match a calculation with all the electrons."}, "notes": ["Sites are numbered by element in the order of the structure's list, and are given only where an element's atoms differ by 0.05 e or more.", "A Bader charge is not an oxidation state: in a salt it's usually smaller, and in an alloy it also counts how the atoms share the space.", "Our own script averages the atoms' charges, and gives any maximum of the density on a bond between two like atoms of a non-metal or metalloid to those atoms.", "Electrons between the atoms, as in an electride, count as an atom's unless the density has a maximum there.", "The values leave out spin–orbit coupling."], "structure": {"cell": {"a": 4.692, "c": 11.056}, "sites": [["Ba", "2g", 0, 0.5, 0.2369], ["Au", "1a", 0, 0, 0], ["Au", "1b", 0.5, 0.5, 0], ["Au", "2g", 0, 0.5, 0.6512], ["Ge", "1c", 0.5, 0.5, 0.5], ["Ge", "2g", 0, 0.5, 0.8828], ["Bi", "1d", 0, 0, 0.5]], "relaxed_in": "r²SCAN", "starting_structure": "a calculated one from the Alexandria database"}, "values": {"mean_charges_e": {"Ba": 1.34, "Au": -0.76, "Ge": 0.07, "Bi": 0.16}, "charges_of_unlike_sites_e": {"Au1": -0.67, "Au2": -0.67, "Au3": -0.85, "Ge1": -0.06, "Ge2": 0.13}, "mean_basin_volumes_Å3": {"Ba": 25.8, "Au": 25.9, "Ge": 20.3, "Bi": 27.1}}, "ground_state": {"method": "r²SCAN", "program": "our DFT code", "energy_above_hull_meV_per_atom": 56, "magnetic_order": "none"}, "run_times": {"this_property": ["Our DFT code, r²SCAN single point with Bader charges (10 atoms, 384 k-points): 45 s on 4 vCPUs (AMD EPYC)."]}}